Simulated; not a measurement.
{"formula": "CaLaAgF6", "space_group": "P3", "property": "phonon spectrum", "method": {"name": "harmonic phonons by finite displacements in r²SCAN", "program": "The DFT code for the forces and phonopy 4.13 for the interpolation, with our own scripts for the force constants and sums", "known_error": "In our tests of r²SCAN on insulators without moments, the highest optical frequency at Γ, without any longitudinal shift, was typically 1.3% from the measured one (91 crystals) and the entropy at 298 K 1.2% (62), with nine in ten within about 6 and 4%, but one soft polar mode was 30% too low."}, "notes": ["The force constants are from frozen waves at 6 distinct wavevectors, on a superlattice that is at least 12 Å across.", "The LO–TO splitting is from Born charges and ε∞ found by perturbation theory with r²SCAN.", "The optical frequencies at Γ are without the shift of the longitudinal modes.", "The sums over the modes are given whether or not the crystal survives to each temperature, and leave out anharmonicity and thermal expansion.", "An instability between the calculated wavevectors could be missed, as could a weak one to a uniform strain.", "The Debye temperature is that of a Debye spectrum with the same mean frequency, and can lie far from the usual one, which rests on the sound waves.", "The dispersion's lines are in the reciprocal axes of the conventional cell, and run from Γ up to the wave that doubles the primitive cell. A point with * is interpolated, which is least sure for the lowest branches, and can make a real mode imaginary. At ζ = 0 the longitudinal modes have their shift for that direction.", "The remaining notes are on the crystal's structure and ground state.", "r²SCAN puts Cu's and Ag's filled d levels too high, so such a compound's gap is typically 1 to 2 eV too narrow, and can close."], "values": {"has_imaginary_modes": false, "highest_frequency_cm-1": 426, "optical_frequencies_at_gamma_cm-1": [17, 114, 114, 142, 173, 202, 202, 215, 215, 218, 227, 227, 233, 233, 265, 268, 268, 276, 276, 293, 326, 326, 356, 396], "highest_longitudinal_frequency_at_gamma_cm-1": 426, "frequencies_at_zone_boundary_cm-1": {"M": [15, 60, 69, 79, 91, 116, 124, 163, 183, 189, 197, 199, 220, 228, 238, 246, 253, 274, 276, 281, 285, 291, 302, 333, 376, 396, 418], "L": [16, 80, 89, 105, 121, 133, 144, 158, 167, 189, 207, 217, 223, 230, 231, 250, 261, 268, 270, 279, 281, 292, 301, 333, 349, 354, 399], "A": [20, 83, 83, 118, 118, 145, 145, 172, 183, 183, 214, 214, 214, 227, 228, 228, 252, 252, 255, 291, 299, 299, 334, 337, 337, 342, 401]}, "dispersion_cm-1": {"(ζ, 0, 0)": {"ζ = 0": [0, 0, 0, 17, 114, 117, 142, 173, 202, 202, 215, 217, 218, 227, 231, 233, 264, 265, 268, 268, 276, 293, 323, 326, 356, 396, 426], "ζ = 1/4*": [15, 36, 45, 71, 102, 107, 135, 167, 196, 198, 203, 205, 219, 226, 236, 246, 253, 269, 272, 274, 282, 290, 316, 330, 364, 399, 422], "ζ = 1/2": [15, 60, 69, 79, 91, 116, 124, 163, 183, 189, 197, 199, 220, 228, 238, 246, 253, 274, 276, 281, 285, 291, 302, 333, 376, 396, 418]}, "(ζ, ζ, 0)": {"ζ = 0": [0, 0, 0, 17, 114, 117, 142, 173, 202, 202, 215, 217, 218, 227, 231, 233, 264, 265, 268, 268, 276, 293, 323, 326, 356, 396, 426], "ζ = 1/3*": [16, 67, 73, 76, 82, 118, 126, 159, 183, 196, 198, 203, 213, 220, 230, 244, 265, 271, 279, 282, 282, 295, 311, 321, 395, 397, 402], "ζ = 1/2": [15, 60, 69, 79, 91, 116, 124, 163, 183, 189, 197, 199, 220, 228, 238, 246, 253, 274, 276, 281, 285, 291, 302, 333, 376, 396, 418]}, "(0, 0, ζ)": {"ζ = 0": [0, 0, 0, 27, 114, 114, 144, 173, 202, 202, 215, 215, 227, 227, 233, 233, 265, 268, 268, 276, 276, 284, 326, 326, 355, 395, 423], "ζ = 1/4": [22, 54, 55, 114, 114, 123, 170, 172, 186, 196, 202, 203, 216, 221, 238, 246, 250, 252, 260, 283, 289, 290, 332, 333, 337, 378, 414], "ζ = 1/2": [20, 83, 83, 118, 118, 145, 145, 172, 183, 183, 214, 214, 214, 227, 228, 228, 252, 252, 255, 291, 299, 299, 334, 337, 337, 342, 401]}}, "density_of_states": {"bin_width_cm-1": 25, "percent_of_modes": [4, 1, 3, 7, 6, 4, 7, 6, 12, 11, 11, 10, 5, 4, 4, 3, 3, 0]}, "mean_frequency_cm-1": 220, "mean_frequency_by_element_cm-1": {"Ag": 76, "Ca": 206, "La": 150, "F": 257}, "debye_temperature_of_the_mean_frequency_K": 421, "widest_gap_cm-1": 0, "zero_point_energy_meV_per_atom": 40.9, "vibrational_free_energy_meV_per_atom": {"50 K": 40, "100 K": 37, "200 K": 22, "298 K": -3, "600 K": -122, "1000 K": -338}, "vibrational_entropy_J_per_K_mol_atoms": {"50 K": 3.3, "100 K": 9.0, "200 K": 20.3, "298 K": 28.8, "600 K": 45.2, "1000 K": 57.8}, "isochoric_heat_capacity_J_per_K_mol_atoms": {"50 K": 4.8, "100 K": 12.2, "200 K": 19.9, "298 K": 22.4, "600 K": 24.3, "1000 K": 24.7}, "isochoric_specific_heat_at_298_K_J_per_g_K": 0.503, "mean_on_site_force_constant_N_per_m": {"Ag": 60, "Ca": 111, "La": 243, "F": 81}, "rms_displacement_along_one_axis_at_298_K_Å": {"Ag": 0.28, "Ca": 0.091, "La": 0.078, "F": 0.105}, "rms_displacement_along_one_axis_at_0_K_Å": {"Ag": 0.064, "Ca": 0.049, "La": 0.033, "F": 0.063}, "rms_displacement_by_axis_at_298_K_Å": {"Ag": {"c": 0.464, "perpendicular to c": 0.1}, "Ca": {"c": 0.085, "perpendicular to c": 0.094}, "La": {"c": 0.069, "perpendicular to c": 0.082}, "F": {"c": 0.107, "perpendicular to c": 0.104}}}, "structure": {"cell": {"a": 6.218, "c": 3.694}, "sites": [["Ag", "1a", 0, 0, 0], ["Ca", "1b", "1/3", "2/3", 0.398], ["La", "1c", "2/3", "1/3", 0.8902], ["F", "3d", 0.0885, 0.6808, 0.8964], ["F", "3d", 0.3902, 0.0828, 0.3924]], "relaxed_in": "r²SCAN", "starting_structure": "a calculated one, made by putting other elements into a structure from the Materials Project or the Crystallography Open Database and relaxing it with the learned potential PET-OMat"}, "ground_state": {"method": "r²SCAN", "program": "dft", "energy_above_hull_meV_per_atom": 15, "magnetic_order": "none"}, "notes_on_the_results": {"notes": ["The zone's boundary is listed only where a wave doubles the cell. The softest mode there has 100% of its kinetic energy on Ag, and moves the atoms mostly along c. Ag moves furthest.", "The spectrum has no gap wider than 6 cm⁻¹."]}, "run_times": {"this_property": ["r²SCAN single point, 82 runs: from 10 s (9 atoms, 128 k-points) to 31 s (18 atoms, 64 k-points) on 4 vCPUs (AMD EPYC), summing to 33 min.", "r²SCAN single point, 36 runs (36 atoms, 32 k-points): 9 to 28 s each on 16 vCPUs, summing to 10 min.", "r²SCAN DFPT permittivity and Born charges with their ground state (9 atoms, 72 k-points, further k-points of its own for the field's response): 13 s on 16 vCPUs (Intel Xeon).", "phonopy, phonon spectrum and thermal properties from given force constants (9 atoms): 4 s on 4 vCPUs (Intel Xeon).", "phonopy, phonon density of states from given force constants (9 atoms): 3 s on 4 vCPUs (Intel Xeon).", "phonopy, phonon dispersion from given force constants (9 atoms): 2 s on 4 vCPUs (Intel Xeon).", "Together these used 5.0 vCPU-hours."]}}